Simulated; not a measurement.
{"formula": "Bi2PdO5", "space_group": "Pnma", "property": "effective masses", "method": {"name": "r²SCAN without spin–orbit coupling or phonons, as the bare bands' conductivity masses, averaged over each edge's carriers at 300 K", "program": "The DFT code and BoltzTraP2 26.3.1"}, "notes": ["A carrier's mass is the harmonic mean over directions.", "The distance to the next band is the least at one k-point, among the states within 0.1 eV of the edge.", "Coordinates of k are in the reciprocal axes of the conventional cell."], "caution": "Some of these results are doubtful; see the notes after them.", "structure": {"cell": {"a": 8.382, "b": 3.838, "c": 14.818}, "sites": [["Bi", "4c", 0.1523, 0.25, 0.0669], ["Bi", "4c", 0.199, 0.25, 0.7543], ["Pd", "4c", 0.0684, 0.25, 0.4278], ["O", "4c", 0.1925, 0.25, 0.3155], ["O", "4c", 0.2669, 0.25, 0.4955], ["O", "4c", 0.3631, 0.25, 0.1476], ["O", "4c", 0.3957, 0.25, 0.6651], ["O", "4c", 0.4275, 0.25, 0.9574]], "relaxed_in": "r²SCAN", "starting_structure": "a calculated one from the Alexandria database"}, "values": {"electron_mass_mₑ": 0.47, "electron_masses_by_direction_mₑ": {"along b": 0.16, "along c": 11, "along a": 12}, "electron_density_of_states_mass_mₑ": 2.9, "effective_density_of_conduction_states_at_300_K_per_cm3": 1.2e+20, "conduction_bottom_at": "near k = (0.28, 0, 0)", "distance_to_the_next_conduction_band_eV": 0.0, "hole_mass_mₑ": 3.7, "hole_masses_by_direction_mₑ": {"along b": 1.6, "along c": 11, "along a": 11}, "hole_density_of_states_mass_mₑ": 7.6, "effective_density_of_valence_states_at_300_K_per_cm3": 5.2e+20, "valence_top_at": "near k = (0, 0.43, 0.25)", "distance_to_the_next_valence_band_eV": 0.0}, "ground_state": {"method": "r²SCAN", "program": "dft", "energy_above_hull_meV_per_atom": 106, "magnetic_order": "none"}, "notes_on_the_results": {"notes": ["HSE06 puts the conduction bottom at Γ, so the electrons' masses may differ from these.", "The gap of these bands, 0.22 eV, is well under HSE06's with spin–orbit coupling, 1.00, so a light band's mass is probably too light.", "The remaining notes are on the crystal's structure and ground state.", "The crystal's relaxation moved far from the starting structure.", "The ground state's band edges weren't searched for again with spin–orbit coupling, so its gap with that may be too wide.", "In r²SCAN, a gap as narrow as this crystal's is often half the real one, or less."], "on_the_method": {"known_error": "We have no test on bands as narrow as its holes', whose masses depend strongly on the functional, and whose real carriers often hop as small polarons."}}, "run_times": {"this_property": ["r²SCAN single point with band energies, 7 runs (32 atoms, 60 k-points): from 9 s (bands at 1 k-point) to 44 s (bands at 320 k-points) on 16 vCPUs (AMD EPYC), summing to 3.5 min.", "BoltzTraP2, band interpolation and Boltzmann transport (32 atoms, 10 bands, 664 irreducible k-points): 18 s on 4 vCPUs (AMD EPYC).", "Together these used 57 vCPU-minutes."]}}